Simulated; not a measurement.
{"formula": "NiRh2S4", "space_group": "Fd-3m", "property": "barrier to an atom's migration", "of": {"atom": "S", "mechanism": "vacancy", "path": "the easiest"}, "method": {"name": "r²SCAN in a supercell, on paths from nudged elastic bands in the learned potential PET-OMat", "program": "The DFT code, with UPET 0.3.1 and ASE 3.30 for the paths", "known_error": ""}, "notes": ["The barrier is the least energy, above the lowest form of one isolated vacancy, at which the hops that were found join into an endless path. The energy to make the vacancy, its binding to other defects, and zero-point motion are left out.", "The supercell has 112 atoms and repeats every 13.7 Å, with the crystal's lattice held. The vacancy is neutral, since the crystal comes out as a metal. If the real one has a gap, its vacancy may be charged, and have another barrier.", "The potential's own figures and the size corrections come from structures that the learned potential PET-OMat relaxed and DFT didn't. The potential was trained on PBE.", "Each energy has its own size correction, for the strain between the defect and its periodic copies, which the potential finds in a cell of 224 atoms. The nearest copies lie hardly farther off in the larger cell, so it shows only part of the strain.", "PET-OMat takes no spins as input, and learned mostly from parallel ones.", "The search follows a limited number of forms and hops, and can miss a lower path.", "Fixed settings of the search for hops, unless a run says otherwise: BFGS relaxes the defect's forms to 0.015 eV/Å or for 150 steps, whichever comes first. Each hop is first relaxed halfway along, in up to 5 of the roomiest ways past the atoms in between. Only hops that may bear on a barrier, and a few more, get a band, by one of those ways. Another way gets one only if its middle lies below that band's top, so a lower way can be missed. A band starts with 5 to 9 images between its ends, and has springs of 1 eV/Å² and the improved tangent. FIRE moves it to 0.3 eV/Å or for 25 steps, and then, with its top image climbing and looser limits for the others, to 0.04 eV/Å or for 80 steps. A band that passes a resting place is split there. A top image that hasn't settled is then moved on its own, by BFGS. A hop is given up if its ends relax to other places, if over 0.12 eV/Å is left on its top image, or if an atom jumps over 2.2 Å between images. In a larger cell BFGS relaxes each form and saddle to 0.01 eV/Å or for 110 steps, with a saddle kept from moving along its unstable mode, or along its band if none is found. It counts as lost there if its fastest atom's distance to one of its 4 nearest neighbours changes by over 0.3 Å. Any band still running 120 minutes into the search is stopped, and so is any relaxation at 180 minutes.", "Fixed settings of the denser bands in PET-OMat: up to 12 hops that still have no saddle, and may decide the easiest path or the barrier that was asked for, get such bands from two starts, and keep the lower. Those have 7 to 35 images between their ends, whatever number the run has set, and springs of 5 eV/Å². FIRE moves them whole for up to 250 steps, and only then do their top images climb, by BFGS. They are given up 220 minutes into the search, and in this potential the search's other two limits on time are 180 minutes longer than usual.", "Fixed settings of DFT's correction of a hop: it takes up to 10 quasi-Newton steps, which start from the potential's force constants and move no atom over 0.2 Å. They end once the next is predicted to change the energy by under 0.02 eV, or 0.06 after the last that is allowed, and that change is added. A saddle whose first forces reach 0.15 eV/Å (rms) is also tested by a step off it, if any step is left.", "The remaining notes are on the crystal's structure and ground state.", "Without a U, r²SCAN can turn an insulating sulfide or selenide with moments into a metal, as r²SCAN did GaV₄S₈ in our tests, though most such metals had no gap in HSE06 either."], "caution": "The crystal's structure or ground state is in some doubt; see the notes after the results.", "structure": {"origin_choice": 2, "cell": {"a": 9.682}, "sites": [["Ni", "8a", 0.125, 0.125, 0.125], ["Rh", "16d", 0.5, 0.5, 0.5], ["S", "32e", 0.2554, 0.2554, 0.2554]], "relaxed_in": "r²SCAN", "starting_structure": "a calculated one from the Materials Project"}, "values": {"barrier_eV": 0.93, "path_crosses_the_crystal": "in all three directions", "hops_calculated_in_DFT": [{"between": "two S sites", "length_Å": 3.42, "direction": "along ⟨110⟩", "saddle_above_the_lowest_form_eV": 0.93}], "neighbours_of_the_moving_atom": {"at_the_limiting_saddle": "2 Ni at 2.22 Å and 1 Rh at 2.34 Å", "nearest_other_atom_there": "S at 2.83 Å", "nearest_Ni_there_had_they_not_moved": "2.35 Å", "nearest_Ni_when_it_is_on_its_lattice_site": "1 at 2.19 Å"}, "size_correction_in_the_barrier_eV": -0.03, "by_the_learned_potential_alone": {"barrier_eV": 0.87, "energies_along_the_limiting_hop_without_size_correction_eV": [0.03, 0.35, 0.74, 0.82, 0.9, 0.81, 0.73, 0.31, 0.0], "limiting_hop_bows_by_Å": 0.8}}, "ground_state": {"method": "r²SCAN", "program": "dft", "energy_above_hull_meV_per_atom": 0, "magnetic_order": "antiferromagnetic"}, "notes_on_the_results": {"notes": ["The supercell's net moment is 0.4 μB with the vacancy at rest, and 0.0 at the saddle. Each was started from one pattern of spins, and other states of the spins or orbitals, which weren't searched, could shift the barrier.", "On the potential's vacancy and saddle, r²SCAN found forces of 0.12 eV/Å (rms). Relaxing them in r²SCAN moved atoms by up to 0.06 Å. That took 3 steps for the vacancy and 5 steps for the saddle.", "Of 5 candidate hops, the potential has a finished band for 1. Those with no finished band include one of 3.57 Å along ⟨110⟩, whose roughly relaxed middle lies at 1.68 eV.", "In the supercell the potential has 0.90 eV for the saddle that limits its own easiest path, and on the same structures, with no atom moved, a second potential, MACE-MPA-0, has 0.96 eV.", "The remaining notes are on the crystal's structure and ground state.", "Only some starts reach its moments, and DFT often gives such a metal moments that the real one lacks, so this one's may not be real."]}, "run_times": {"this_property": ["The learned potential PET-OMat, relaxations and nudged elastic bands for a vacancy's hops, then single points of the smaller cell in MACE-MPA-0 (111 atoms, at least 1 path, minima and saddles relaxed again with 223 atoms): 3.5 min on 16 vCPUs (AMD EPYC).", "The learned potential PET-OMat, finite-difference Hessian to precondition DFT's steps, 2 runs (111 atoms): 1.7 to 1.8 min each on 4 vCPUs (AMD EPYC).", "r²SCAN single point, 10 runs (111 atoms, 3×3×3 k-mesh, spin-polarised): 5.3 to 37 min each on 16 vCPUs, summing to 3.7 h.", "Together these used 60 vCPU-hours."]}}